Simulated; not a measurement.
{"formula": "BaCaCdBr6", "space_group": "P-31c", "property": "electric field gradients and quadrupole couplings", "method": {"name": "r²SCAN+rVV10", "program": "dft", "known_error": "In our tests on 74 crystals, 83 quadrupole couplings of various elements lay typically 10% from the measured ones, and within 25% four times in five, though small ones can be far off."}, "notes": ["The gradients are for atoms at rest. Vzz is the tensor's principal value of largest size. A coupling is the size of eQVzz/h, for the isotope's tabulated quadrupole moment Q (Stone, IAEA, INDC(NDS)-0833, 2021).", "The remaining notes are on the crystal's structure and ground state.", "The gap of a halide in r²SCAN+rVV10 is typically 25 to 35% too narrow, by our tests."], "caution": "Some of these results are doubtful; see the notes after them.", "structure": {"cell": {"a": 7.269, "c": 13.702}, "sites": [["Ba", "2b", 0, 0, 0], ["Ca", "2c", "1/3", "2/3", 0.25], ["Cd", "2d", "2/3", "1/3", 0.25], ["Br", "12i", 0.0106, 0.3706, 0.6317]], "relaxed_in": "r²SCAN+rVV10", "starting_structure": "a calculated one from the Alexandria database"}, "values": {"sites": {"Ba": {"Vzz_1e21_V_per_m2": -0.2, "asymmetry": 0.0, "isotope": "137Ba", "quadrupole_coupling_size_MHz": 1.17, "highest_NQR_line_MHz": 0.583}, "Ca": {"Vzz_1e21_V_per_m2": 0.188, "asymmetry": 0.0, "isotope": "43Ca", "quadrupole_coupling_size_MHz": 0.185, "highest_NQR_line_MHz": 0.04}, "Cd": {"Vzz_1e21_V_per_m2": -0.45, "asymmetry": 0.0}, "Br": {"Vzz_1e21_V_per_m2": 12.4, "asymmetry": 0.93, "Vzz_axis": "towards a neighbouring Cd", "isotope": "79Br", "quadrupole_coupling_size_MHz": 92.2, "highest_NQR_line_MHz": 52.3}}}, "ground_state": {"method": "r²SCAN+rVV10", "program": "dft", "energy_above_hull_meV_per_atom": 54, "magnetic_order": "none"}, "notes_on_the_results": {"notes": ["By Löwdin's projections, Br's p orbital along the axis of Vzz holds 1.81 electrons, and the two across it 1.87 each on average. These counts move charge from anions to cations, so they compare only between sites with like neighbours, and to about 0.03 electron. In our tests an imbalance of under 0.2 electron followed the gradient poorly.", "Where the asymmetry is near 1, Vzz's sign and axis say little."]}, "run_times": {"this_property": ["r²SCAN+rVV10 single point with electric field gradients (18 atoms, 75 k-points): 12 s on 16 vCPUs (Intel Xeon).", "r²SCAN+rVV10 single point (18 atoms, 75 k-points): 23 s on 16 vCPUs (Intel Xeon).", "Together these used 9.3 vCPU-minutes."]}}